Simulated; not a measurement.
{"formula": "ZnGaON", "space_group": "Pmc2_1", "property": "spontaneous polarisation and its reversal", "method": {"name": "r²SCAN, by the Berry phase along a path from a relaxed non-polar structure, at 0 K", "program": "The DFT code, with our own scripts for that structure, the path, the branch and the barrier", "known_error": "In our tests on 22 ferroelectric phases, the polarisation at 0 K was typically 28% from the one measured at finite temperature and usually too high, by half or more in all five with barriers under 5 meV per atom. At worst it was 6.6 times the measured one in SrBi₂Ta₂O₉ and 3.5 times in Sn₂P₂S₆, or 1.9 and 2.3 times other published values, which we took up only after seeing those misses. No measurement tests the barrier or the field."}, "notes": ["The polarisation is the change from the reference, a non-polar structure halfway to the reversed crystal, on the one branch that the Berry phase follows over 7 points of a path from there to the crystal, which are interpolated and not relaxed. It is the charge that this route carries, and one that moves other atoms, or turns whole molecules, can give another size or the opposite sign.", "The reference was relaxed with its symmetry held, and is given with its own axes, origin and order of sites.", "The shifts of the crystal's sites run from the reference to the crystal, and are measured from the mean of the O atoms.", "The reference is the top of the path. Another route could be easier.", "The ideal field comes from the path's steepest slope of the energy against the polarisation, with the whole crystal turning over at once. Real crystals switch at far lower fields, by moving the walls between domains, if they don't break down first.", "The search went on to far references, which take a large shear, or a shift of over 1.2 Å for some atom or 0.56 Å as a root mean square.", "Of two far references that were found, DFT was given only the one that a learned potential, PET-OMat, chose after relaxing each itself. No value here is the potential's.", "References were sought only in the crystal's primitive cell. An antipolar order that needs a larger cell wasn't tried, and could lie far lower, even below the crystal.", "The remaining notes are on the crystal's structure and ground state.", "The gap of an oxide of Zn, Cd, In or tetravalent Sn in r²SCAN is often half the real one."], "structure": {"cell": {"a": 3.203, "b": 5.593, "c": 5.199}, "sites": [["Zn", "2a", 0, 0.1532, 0], ["Ga", "2b", 0.5, 0.329, 0.4868], ["O", "2b", 0.5, 0.3481, 0.8582], ["N", "2a", 0, 0.1821, 0.3791]], "relaxed_in": "r²SCAN", "starting_structure": "a calculated one from the Open Quantum Materials Database"}, "values": {"spontaneous_polarisation_μC_per_cm2": 107, "switching_barrier_upper_bound_meV_per_atom": 140, "polar_well_depth_upper_bound_meV_per_atom": 140, "ideal_switching_field_upper_bound_MV_per_cm": 31.6, "its_components_along_the_axes_μC_per_cm2": {"c": 107}, "quanta_between_branches_μC_per_cm2": {"c": 89.4}, "shifts_along_the_polarisation_Å": {"Zn": 0.74, "Ga": 0.67, "O": 0.0, "N": 0.11}, "reference_band_gap_eV": 1.03, "reference_energy_above_the_crystal_meV_per_atom": 140, "reference_structure": {"space_group": "Pmma", "cell": {"a": 4.545, "b": 3.32, "c": 5.953}, "sites": [["Zn", "2e", 0.25, 0, 0.154], ["Ga", "2f", 0.25, 0.5, 0.6708], ["O", "2f", 0.25, 0.5, 0.3543], ["N", "2e", 0.25, 0, 0.8191]]}}, "ground_state": {"method": "r²SCAN", "program": "dft", "energy_above_hull_meV_per_atom": 42, "magnetic_order": "none"}, "notes_on_the_results": {"notes": ["The path has a gap at every point that was calculated.", "A far one, in space group P4/mmm, lies 449 meV per atom above the crystal. It gives no polarisation, since it has no gap, or one under 0.15 eV, in r²SCAN (whose gaps are usually too narrow).", "The remaining notes are on the crystal's structure and ground state.", "The crystal lies 42 meV per atom above another structure of this formula, one from our own calculations in space group P3m1."]}, "run_times": {"this_property": ["r²SCAN relaxation, 4 runs (8 atoms): from 4 s (96 k-points, 2 steps) to 29 s (90 k-points, 11 steps) on 4 vCPUs, summing to 62 s.", "r²SCAN relaxation (8 atoms, 1,134 k-points, 5 steps): 12 s on 16 vCPUs (Intel Xeon).", "r²SCAN single point, 2 runs (8 atoms): 17 s (432 k-points) and 20 s (1,134 k-points) on 4 vCPUs (Intel Xeon).", "r²SCAN single point with band energies, 3 runs (8 atoms, 96 k-points): from 10 s (bands at 18 k-points) to 16 s (bands at 136 k-points) on 4 vCPUs (Intel Xeon), summing to 36 s.", "r²SCAN single point with Berry-phase polarisation, 7 runs (8 atoms, 1,120 k-points): 14 to 58 s each on 4 vCPUs, summing to 4.3 min.", "The learned potential PET-OMat, screening of polarisation-switching paths (8 atoms, 2 paths): 12 s on 4 vCPUs (AMD EPYC).", "Together these used 30 vCPU-minutes."]}}